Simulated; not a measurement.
{"formula": "K2ThS3", "space_group": "C2/m", "property": "relaxed structure and formation energy", "method": {"name": "r²SCAN+rVV10", "program": "our DFT code", "known_error": "On compounds with a large volume per atom in our tests, it missed measured formation enthalpies by 0.06 eV per atom and volumes by 1.7% on average. Its competing phases and elements may have used any of our builds. Put on one zero, their energies agreed within 0.13 meV per atom in nine of ten, but about one magnetic run in fifty ended in another state."}, "notes": ["A learned potential took the relaxation's first steps, and DFT finished it. No distortion of lower symmetry was looked for, except any that an order of spins or orbitals brings, so the crystal may be unstable against one.", "The values with spin–orbit coupling rest on a further run, with no atom moved. All the others leave it out. In our tests on ThN and ThTe, the coupling raised the formation energy by 0.01 eV per atom in our DFT code, but by 0.06 and 0.03 in VASP.", "The hull is built from a list of measured and predicted phases of these elements, in the same method. Most of those were relaxed by a learned potential and then loosely by DFT, which in a few left the potential's cell as it was.", "In our tests the cohesive energies of Th to Cm missed by up to 1 eV per atom.", "A label such as K1 counts that element's sites, in the structure's order.", "The formation energy is relative to bcc K, fcc Th and orthorhombic S₈.", "Our list of phases has no other structure of this formula, so none was compared.", "Thorium has no stable isotope, so this crystal is radioactive.", "The gap in r²SCAN+rVV10 is typically 20 to 30% too narrow, by our tests."], "values": {"formation_energy_eV_per_atom": -1.986, "energy_above_hull_meV_per_atom": 0, "cohesive_energy_eV_per_atom": 4.89, "band_gap_eV": 3.37, "gap_is_direct": false, "least_direct_gap_eV": 3.4, "density_g_per_cm3": 3.93, "volume_Å3_per_atom": 28.59, "magnetic_order": "none", "formation_energy_with_spin_orbit_eV_per_atom": -1.986, "band_gap_with_spin_orbit_eV": 3.34, "least_direct_gap_with_spin_orbit_eV": 3.36, "dimensions_of_bonding": 3, "is_polar": false, "nearest_neighbours_Å": {"Th–S": 2.8, "K–S": 3.06}, "neighbours": {"K1": "6 S (2 at 3.06 and 4 at 3.32 Å) [KS₆ octahedron, angles 79 to 101°]", "K2": "6 S (2 at 3.12 and 4 at 3.14 Å) [KS₆ octahedron, angles 82 to 98°]", "K3": "6 S (2 at 3.11, 2 at 3.24 and 2 at 3.35 Å) [KS₆ octahedron, angles 78 to 104°]", "Th": "6 S (2 at 2.80 and 4 at 2.81 Å) [ThS₆ octahedron, angles 81 to 95°]", "S1": "2 Th at 2.81 Å and 4 K (1 at 3.06, 1 at 3.12 and 2 at 3.24 Å)", "S2": "2 Th at 2.80 and 2.81 Å (99° apart) and 4 K at 3.11 to 3.35 Å"}, "shortest_distances_of_other_pairs_Å": {"K–K": 3.97}, "lowest_mixture_of_other_formulas": [{"formula": "K2Th2S5", "space_group": "Cmce", "share_of_atoms": 0.5, "formation_energy_eV_per_atom": -2.078, "structure_is_from": "Alexandria"}, {"formula": "K4ThS4", "space_group": "C2/m", "share_of_atoms": 0.5, "formation_energy_eV_per_atom": -1.683, "structure_is_from": "Alexandria"}], "energy_above_that_mixture_meV_per_atom": -105}, "structure": {"cell": {"a": 7.395, "b": 12.785, "c": 7.67, "beta": 108.87}, "sites": [["K", "2a", 0, 0, 0], ["K", "2d", 0, 0.5, 0.5], ["K", "4g", 0, 0.3446, 0], ["Th", "4h", 0, 0.1678, 0.5], ["S", "4i", 0.2036, 0, 0.711], ["S", "8j", 0.2431, 0.1845, 0.2858]], "relaxed_in": "r²SCAN+rVV10", "before_relaxation": {"source": "a calculated one from the Alexandria database", "space_group": "C2/m", "cell": {"a": 7.463, "b": 12.919, "c": 7.804, "beta": 108.96}, "sites": [["K", "2a", 0, 0, 0], ["K", "2d", 0, 0.5, 0.5], ["K", "4g", 0, 0.3429, 0], ["Th", "4h", 0, 0.1673, 0.5], ["S", "4i", 0.199, 0, 0.7091], ["S", "8j", 0.2421, 0.1866, 0.2906]]}}, "notes_on_the_results": {"notes": ["Through its 6 S, Th shares edges with 3 Th. That count leaves out K.", "The relaxed crystal is itself among the listed phases, one from Alexandria.", "No moments survive from a start with parallel spins.", "The band gap is indirect, from the zone-boundary point k = (0, 1, 0.5) to the zone-boundary point k = (0, 1, 0). The least direct gap lies at the zone-boundary point k = (0, 1, 0). Here k is in the reciprocal axes of the conventional cell."]}, "run_times": {"relaxation_and_ground_state": ["The learned potential PET-MAD, first guess at the structure, which DFT may not use (12 atoms): 9 s on 4 vCPUs (AMD EPYC).", "Our DFT code, r²SCAN+rVV10 single point, 3 runs (12 atoms): from 5 s (3×3×3 k-mesh, spin-polarised) to 20 s (3×3×3 k-mesh) on 4 vCPUs, summing to 45 s.", "Our DFT code, r²SCAN+rVV10 relaxation (12 atoms, 3×3×3 k-mesh, 5 steps): 11 s on 16 vCPUs (AMD EPYC).", "Our DFT code, r²SCAN+rVV10 single point with band energies (12 atoms, 3×3×3 k-mesh, bands at 77 k-points): 3 s on one H100 GPU.", "Our DFT code, r²SCAN+rVV10 single point with band energies (12 atoms, 3×3×3 k-mesh, bands at 28 k-points): 5 s on 16 vCPUs (AMD EPYC).", "Our DFT code, r²SCAN+rVV10+SOC single point with band energies (12 atoms, 3×3×3 k-mesh, bands at 9 k-points): 8 s on 16 vCPUs (AMD EPYC).", "Together these used 10 vCPU-minutes and 3 s of an H100."]}}